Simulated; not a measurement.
{"series": "Core levels after adsorption of ammonia and the methylamines on dried amorphous SiO₂, with strained, exposed Si and 1.4 free OH per nm²", "what_changes": "the number of methyl groups", "about": "These values are gathered from the members' own records, and the series may have further members that aren't given here. A pair of members is compared in the methods that have both. The methods disagree on it if two put it in opposite orders, each by more than any stated margin, and it's otherwise too close to tell if one is within that margin. Signs are counted likewise. A percentage is null where the mean size is within the margin. Agreement between methods doesn't show that they're right.", "quantities": [{"quantity": "N 1s binding energy from the clean face's vacuum level, in eV", "methods_and_checks": ["Plane-wave PAW DFT in VASP 6.6.1, as the difference of total energies with and without a core hole, corrected on a surface for the hole's periodic images. Each functional takes the same structure, which r²SCAN+rVV10 in our DFT code relaxed, mostly from a learned potential's proposal. Each element's binding energies are tied to one measured line, so the functionals' agreement on their size shows little, and it's their changes between members that test them. The runs have a frozen core, and on our test molecules r²SCAN's 2p shifts of Al, Si, P and S were on average 6 to 7% larger than all-electron PySCF's, by up to 0.6 eV, and some metals' were off by as large a share or more. A small shift whose initial- and final-state parts nearly cancel can be off by a larger one. A member with unlike atoms of an element gives the sort that its note names. Unless the quantity names an element, that atom can be of another element from one member to the next, as the one that binds comes first. Outside metals each face has its own zero, its vacuum level, so a change of binding energy between faces includes that of their potentials, and spectra wouldn't show it as it stands. Members can differ in their site and coverage, and their own records have the known errors."], "members": [{"member": "NH3", "note": "1s of N in NH3, bonded to 3 H, and to Si of the surface; its sort is unchecked against measurements", "r²SCAN": 408.41, "HSE06": 408.46, "PBEsol": 408.3}, {"member": "HNMe2", "note": "1s of N in HNMe2, bonded to H and 2 C, and to Si of the surface; its sort is unchecked against measurements", "r²SCAN": 407.46, "HSE06": 407.55, "PBEsol": 407.5}, {"member": "NMe3", "note": "1s of N in NMe3, bonded to 3 C, and to Si of the surface; its sort is unchecked against measurements", "r²SCAN": 407.31, "HSE06": 407.41, "PBEsol": 407.42}], "agreement": {"margin": 0.1, "all methods": {"on_each_member's_sign": {"agree": 3, "disagree": 0}, "on_each_pair's_order": {"agree": 2, "disagree": 0, "too_close_to_tell": 1}}, "HSE06 against r²SCAN": {"on_each_member's_sign": {"agree": 3, "disagree": 0}, "on_each_pair's_order": {"agree": 3, "disagree": 0}, "mean_difference": 0.08, "mean_absolute_difference_as_percent_of_the_mean_size": 0.0, "mean_absolute_difference_in_changes_between_members_as_percent_of_their_mean_size": 4.5}, "PBEsol against r²SCAN": {"on_each_member's_sign": {"agree": 3, "disagree": 0}, "on_each_pair's_order": {"agree": 2, "disagree": 0, "too_close_to_tell": 1}, "mean_difference": 0.0133, "mean_absolute_difference_as_percent_of_the_mean_size": 0.0, "mean_absolute_difference_in_changes_between_members_as_percent_of_their_mean_size": 20.0}}}, {"quantity": "shift of the named atom's line from the free molecule's, in eV", "methods_and_checks": ["Plane-wave PAW DFT in VASP 6.6.1, as the difference of total energies with and without a core hole, corrected on a surface for the hole's periodic images. Each functional takes the same structure, which r²SCAN+rVV10 in our DFT code relaxed, mostly from a learned potential's proposal. Each element's binding energies are tied to one measured line, so the functionals' agreement on their size shows little, and it's their changes between members that test them. The runs have a frozen core, and on our test molecules r²SCAN's 2p shifts of Al, Si, P and S were on average 6 to 7% larger than all-electron PySCF's, by up to 0.6 eV, and some metals' were off by as large a share or more. A small shift whose initial- and final-state parts nearly cancel can be off by a larger one. A member with unlike atoms of an element gives the sort that its note names. Unless the quantity names an element, that atom can be of another element from one member to the next, as the one that binds comes first. Outside metals each face has its own zero, its vacuum level, so a change of binding energy between faces includes that of their potentials, and spectra wouldn't show it as it stands. Members can differ in their site and coverage, and their own records have the known errors."], "members": [{"member": "NH3", "note": "1s of N in NH3, bonded to 3 H, and to Si of the surface; counted from free NH3's N bonded to 3 H; its sort is unchecked against measurements", "r²SCAN": 2.89, "HSE06": 2.94, "PBEsol": 2.78}, {"member": "HNMe2", "note": "1s of N in HNMe2, bonded to H and 2 C, and to Si of the surface; counted from free HNMe2's N bonded to H and 2 C; its sort is unchecked against measurements", "r²SCAN": 2.6, "HSE06": 2.67, "PBEsol": 2.54}, {"member": "NMe3", "note": "1s of N in NMe3, bonded to 3 C, and to Si of the surface; counted from free NMe3's N bonded to 3 C; its sort is unchecked against measurements", "r²SCAN": 2.56, "HSE06": 2.62, "PBEsol": 2.5}], "agreement": {"margin": 0.1, "all methods": {"on_each_member's_sign": {"agree": 3, "disagree": 0}, "on_each_pair's_order": {"agree": 2, "disagree": 0, "too_close_to_tell": 1}}, "HSE06 against r²SCAN": {"on_each_member's_sign": {"agree": 3, "disagree": 0}, "on_each_pair's_order": {"agree": 2, "disagree": 0, "too_close_to_tell": 1}, "mean_difference": 0.06, "mean_absolute_difference_as_percent_of_the_mean_size": 2.2, "mean_absolute_difference_in_changes_between_members_as_percent_of_their_mean_size": 6.1}, "PBEsol against r²SCAN": {"on_each_member's_sign": {"agree": 3, "disagree": 0}, "on_each_pair's_order": {"agree": 2, "disagree": 0, "too_close_to_tell": 1}, "mean_difference": -0.0767, "mean_absolute_difference_as_percent_of_the_mean_size": 2.9, "mean_absolute_difference_in_changes_between_members_as_percent_of_their_mean_size": 15.2}}}, {"quantity": "shift from the substrate's own line, of a surface atom that the species has changed, in eV", "methods_and_checks": ["Plane-wave PAW DFT in VASP 6.6.1, as the difference of total energies with and without a core hole, corrected on a surface for the hole's periodic images. Each functional takes the same structure, which r²SCAN+rVV10 in our DFT code relaxed, mostly from a learned potential's proposal. Each element's binding energies are tied to one measured line, so the functionals' agreement on their size shows little, and it's their changes between members that test them. The runs have a frozen core, and on our test molecules r²SCAN's 2p shifts of Al, Si, P and S were on average 6 to 7% larger than all-electron PySCF's, by up to 0.6 eV, and some metals' were off by as large a share or more. A small shift whose initial- and final-state parts nearly cancel can be off by a larger one. A member with unlike atoms of an element gives the sort that its note names. Unless the quantity names an element, that atom can be of another element from one member to the next, as the one that binds comes first. Outside metals each face has its own zero, its vacuum level, so a change of binding energy between faces includes that of their potentials, and spectra wouldn't show it as it stands. Members can differ in their site and coverage, and their own records have the known errors."], "members": [{"member": "NH3", "note": "2p3/2 of surface Si bonded to 4 O, and to N of the species; its sort is unchecked against measurements", "r²SCAN": 0.62, "HSE06": 0.66, "PBEsol": 0.6}, {"member": "HNMe2", "note": "2p3/2 of surface Si bonded to 4 O, and to N of the species; its sort is unchecked against measurements", "r²SCAN": 0.35, "HSE06": 0.39, "PBEsol": 0.33}, {"member": "NMe3", "note": "2p3/2 of surface Si bonded to 4 O, and to N of the species; its sort is unchecked against measurements", "r²SCAN": 0.31, "HSE06": 0.35, "PBEsol": 0.29}], "agreement": {"margin": 0.1, "all methods": {"on_each_member's_sign": {"agree": 3, "disagree": 0}, "on_each_pair's_order": {"agree": 2, "disagree": 0, "too_close_to_tell": 1}}, "HSE06 against r²SCAN": {"on_each_member's_sign": {"agree": 3, "disagree": 0}, "on_each_pair's_order": {"agree": 2, "disagree": 0, "too_close_to_tell": 1}, "mean_difference": 0.04, "mean_absolute_difference_as_percent_of_the_mean_size": 9.4, "mean_absolute_difference_in_changes_between_members_as_percent_of_their_mean_size": 0.0}, "PBEsol against r²SCAN": {"on_each_member's_sign": {"agree": 3, "disagree": 0}, "on_each_pair's_order": {"agree": 2, "disagree": 0, "too_close_to_tell": 1}, "mean_difference": -0.02, "mean_absolute_difference_as_percent_of_the_mean_size": 4.7, "mean_absolute_difference_in_changes_between_members_as_percent_of_their_mean_size": 0.0}}}, {"quantity": "C 1s binding energy from the clean face's vacuum level, in eV", "methods_and_checks": ["Plane-wave PAW DFT in VASP 6.6.1, as the difference of total energies with and without a core hole, corrected on a surface for the hole's periodic images. Each functional takes the same structure, which r²SCAN+rVV10 in our DFT code relaxed, mostly from a learned potential's proposal. Each element's binding energies are tied to one measured line, so the functionals' agreement on their size shows little, and it's their changes between members that test them. The runs have a frozen core, and on our test molecules r²SCAN's 2p shifts of Al, Si, P and S were on average 6 to 7% larger than all-electron PySCF's, by up to 0.6 eV, and some metals' were off by as large a share or more. A small shift whose initial- and final-state parts nearly cancel can be off by a larger one. A member with unlike atoms of an element gives the sort that its note names. Unless the quantity names an element, that atom can be of another element from one member to the next, as the one that binds comes first. Outside metals each face has its own zero, its vacuum level, so a change of binding energy between faces includes that of their potentials, and spectra wouldn't show it as it stands. Members can differ in their site and coverage, and their own records have the known errors."], "members": [{"member": "HNMe2", "note": "1s of C in HNMe2, bonded to 3 H and N; its sort is unchecked against measurements", "r²SCAN": 292.54, "HSE06": 292.59, "PBEsol": 292.47}, {"member": "NMe3", "note": "1s of C in NMe3, bonded to 3 H and N; its sort is unchecked against measurements", "r²SCAN": 292.37, "HSE06": 292.42, "PBEsol": 292.3}], "agreement": {"margin": 0.1, "all methods": {"on_each_member's_sign": {"agree": 2, "disagree": 0}, "on_each_pair's_order": {"agree": 1, "disagree": 0}}, "HSE06 against r²SCAN": {"on_each_member's_sign": {"agree": 2, "disagree": 0}, "on_each_pair's_order": {"agree": 1, "disagree": 0}, "mean_difference": 0.05, "mean_absolute_difference_as_percent_of_the_mean_size": 0.0, "mean_absolute_difference_in_changes_between_members_as_percent_of_their_mean_size": 0.0}, "PBEsol against r²SCAN": {"on_each_member's_sign": {"agree": 2, "disagree": 0}, "on_each_pair's_order": {"agree": 1, "disagree": 0}, "mean_difference": -0.07, "mean_absolute_difference_as_percent_of_the_mean_size": 0.0, "mean_absolute_difference_in_changes_between_members_as_percent_of_their_mean_size": 0.0}}}]}